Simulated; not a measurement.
{"material": "amorphous SiO₂/largely crystalline HfO₂ with an oxide layer of 75% Y and 25% Lu", "family": "dipole layers between amorphous silica and largely crystalline hafnia", "design": {"dopant": "Y", "codopant": "Lu", "share": 25}, "added_cations_1e14_per_cm2": {"Lu": 1.81, "Y": 5.44}, "method": "Learned potentials made this structure. NEP89 quenched the two films, and PET-MAD relaxed them, and then, with every mass set to 25 u, melted the middle of the stack at 5000 K, held it at 3200 K for 4.5 ps, cooled it to 1400 K in 9 ps and then to 100 K, and relaxed it. r²SCAN at 500 eV (PAW, Γ point, dipole correction) then relaxed it for up to 12 steps, towards 0.12 eV/Å. Atoms tagged 0 stayed where the potentials put them, and those tagged 2 moved as one body. The undoped stacks' and crystalline oxides' values were calculated beforehand in the DFT code, with the same PAW files. A threshold shift is the vacuum step of a blank, which is the same stack with a layer of HfO₂, less this stack's.", "check_against_measurements": "This method missed its check: for six elements, differences between mean shifts were 0.32 V off, where 0.25 was allowed and predicting no change gives 0.44. That supports a large change's direction, and not its size. The other quantities are unchecked. No measured shift was compared for Lu. Measured with Y alone, in other stacks: −0.14 V for 0.1 nm of its oxide, and −0.22 V for 0.7 nm (Zheng et al., IEEE Transactions on Electron Devices, 2022).", "limits": "There is no silicon channel, gate metal or fixed charge, and the layer was put at the interface by hand. The potentials have no explicit long-range electrostatics. PET-MAD's energies favour large dipoles more than r²SCAN's do, so it probably exaggerates differences between layers. The slab's free faces can set its gap. The melt's height is fixed by an assumed volume for each oxide, which the added thickness mostly repeats.", "note": "This is one small glass. Its step scatters from glass to glass by 0.6 to 1.2 V, depending on the layer, so only the mean of many is a prediction. A state's shares are as the DFT code divides it among the atoms, and another division would give other shares.", "zero_of_the_shifts": "The blank only adds HfO₂ to HfO₂, which should shift nothing, yet its vacuum step lies 0.26 ± 0.05 V from that of the stack with no layer, for an unknown cause. So the zero of these shifts is unsure by about that much, and those from the blank were mostly more negative than the measured ones.", "threshold_shift_of_all_cells_V": {"mean": -0.288, "standard_error": 0.077, "cells": 128, "mean_from_the_stack_with_no_layer": -0.024}, "r2SCAN": {"vacuum_step_hafnia_less_silica_eV": -0.724, "slab_gap_eV": 4.184, "highest_filled_state_shares": {"O": 0.94, "Si": 0.0, "Hf": 0.04, "Y": 0.01, "Lu": 0.01}, "lowest_empty_state_shares": {"O": 0.44, "Si": 0.0, "Hf": 0.56, "Y": 0.0, "Lu": 0.0}, "threshold_shift_V": -1.105, "largest_force_left_eV_per_angstrom": 0.08, "dopants": {"Lu": {"effective_coordination_number": 4.72, "oxygen_bond_angstrom": 2.225, "share_of_its_oxygens_on_Si": 0.7, "share_of_its_oxygens_on_Hf": 0.1}, "Y": {"effective_coordination_number": 5.08, "oxygen_bond_angstrom": 2.26, "share_of_its_oxygens_on_Si": 0.44, "share_of_its_oxygens_on_Hf": 0.52}}, "Si_O_Si_bridges": 41, "oxygens_on_one_Si": 14, "O_O_bonds": 0}, "structure_from_the_learned_potentials": {"cell_angstrom": [10.5, 10.5, 29.0], "elements": "O O Si O O Si O O O O Si Si O Si O O Si Si Si O Si O O O Si Si O O O O Si Si O O O O Si O O O O O Si O Si Si O Si O O O O Si O O O O O O O O Si O Si Si Si O O Si O O O O O Hf O O O O O O Hf Hf Hf Hf O Hf Hf O O O O O O O Hf O Hf O O O O O O Hf O Hf Hf O O Hf O Hf O O O O O Hf Hf Hf O O Hf O O O Hf O O O Hf Hf O O Hf O O O O Hf Hf O O Y O Y Y Y O Y Lu O O Y O O Lu O O O O O O", "tags": "10011100110111100111001010010100011010000001010000110001011001111111010121122121211112211111222221211221122211222122111111112222111221221211222211111111111111111111", "positions_angstrom": [[8.392, 5.59, 11.361], [4.109, 6.675, 7.245], [1.584, 4.051, 7.769], [7.936, 8.692, 12.291], [5.204, 6.086, 11.387], [1.362, 2.43, 10.2], [2.352, 7.379, 5.492], [8.678, 5.124, 7.386], [2.313, 1.261, 9.606], [8.704, 3.629, 9.476], [1.629, 8.667, 6.213], [4.798, 6.28, 12.99], [3.401, 7.148, 13.053], [2.574, 8.184, 9.257], [5.71, 9.8, 11.535], [1.655, 8.47, 7.839], [7.398, 9.168, 8.302], [4.614, 7.49, 16.584], [7.281, 9.864, 11.304], [2.778, 0.346, 12.731], [3.836, 0.393, 6.07], [2.869, 3.189, 7.301], [6.063, 6.926, 16.252], [0.127, 3.354, 7.604], [2.952, 1.978, 12.661], [7.943, 5.652, 6.022], [7.91, 9.407, 5.202], [1.822, 8.301, 10.64], [6.96, 10.434, 7.382], [3.587, 6.803, 9.556], [5.672, 6.67, 7.665], [6.789, 10.482, 5.761], [5.194, 10.15, 5.52], [3.686, 9.494, 9.515], [4.392, 9.046, 15.991], [5.534, 3.272, 6.427], [9.465, 1.616, 11.762], [0.074, 8.82, 5.725], [6.182, 8.06, 8.361], [6.534, 6.389, 6.334], [7.602, 4.289, 5.149], [2.514, 9.981, 5.818], [3.943, 3.288, 6.071], [4.924, 1.505, 9.916], [9.007, 8.393, 5.928], [7.133, 8.351, 13.73], [3.984, 0.674, 7.676], [2.973, 6.073, 6.239], [8.116, 2.613, 7.052], [3.692, 1.853, 5.317], [10.409, 1.71, 10.412], [1.572, 3.851, 9.416], [9.042, 3.619, 7.9], [3.614, 4.779, 5.417], [7.008, 1.477, 5.116], [4.256, 4.061, 10.116], [8.846, 6.849, 5.375], [1.863, 2.754, 11.709], [9.038, 3.186, 12.058], [8.65, 8.45, 7.526], [5.913, 5.393, 8.633], [3.745, 0.629, 9.221], [8.132, 0.728, 11.622], [8.147, 4.082, 10.948], [5.127, 2.861, 10.818], [4.721, 5.611, 9.916], [2.089, 3.798, 16.275], [6.63, 3.412, 11.011], [7.038, 2.917, 5.886], [7.78, 9.548, 9.79], [1.665, 5.462, 6.991], [4.455, 2.435, 12.248], [0.468, 6.029, 23.877], [5.828, 1.867, 15.635], [1.127, 4.399, 20.059], [8.108, 7.77, 21.868], [5.388, 0.775, 22.064], [3.341, 6.47, 16.228], [8.153, 2.519, 23.823], [9.446, 8.095, 18.249], [0.463, 2.529, 23.882], [2.597, 10.04, 17.251], [0.321, 7.862, 19.612], [8.149, 5.157, 19.317], [1.826, 5.509, 17.348], [0.461, 9.532, 23.884], [6.86, 4.27, 23.45], [5.533, 7.803, 19.788], [8.278, 4.958, 17.385], [1.598, 6.379, 19.209], [6.848, 9.524, 19.702], [9.822, 9.649, 20.26], [8.108, 4.268, 21.865], [8.153, 9.516, 23.829], [5.388, 4.275, 22.06], [1.61, 7.78, 23.455], [0.138, 0.777, 22.066], [0.732, 0.717, 19.816], [2.858, 7.786, 21.868], [1.743, 0.928, 16.039], [0.345, 4.116, 18.249], [8.108, 0.767, 21.87], [5.388, 7.778, 22.062], [5.105, 3.962, 17.337], [0.749, 2.409, 17.072], [0.136, 7.78, 22.068], [4.272, 2.526, 22.349], [6.859, 7.771, 23.453], [1.738, 8.921, 15.808], [9.863, 5.882, 20.257], [1.608, 0.78, 23.458], [8.158, 6.014, 23.823], [9.524, 2.524, 22.352], [6.984, 1.029, 18.071], [5.712, 2.523, 23.877], [2.904, 9.531, 23.828], [9.907, 0.934, 18.268], [2.028, 1.331, 18.494], [4.787, 4.154, 19.304], [8.436, 9.969, 18.541], [5.986, 10.425, 16.198], [0.493, 8.405, 13.346], [4.429, 7.8, 18.18], [5.425, 0.588, 19.518], [2.859, 4.278, 21.864], [2.909, 6.03, 23.818], [2.906, 2.533, 23.826], [9.526, 6.024, 22.351], [7.115, 6.754, 19.117], [0.444, 6.342, 16.341], [2.814, 4.177, 19.016], [9.522, 9.527, 22.355], [6.857, 0.77, 23.455], [4.404, 9.53, 20.275], [5.715, 6.024, 23.874], [4.276, 6.027, 22.346], [4.504, 0.296, 17.778], [0.138, 4.275, 22.066], [4.703, 5.975, 20.256], [0.286, 5.497, 13.529], [1.613, 4.278, 23.453], [4.271, 9.527, 22.353], [5.71, 9.523, 23.881], [2.859, 0.784, 21.871], [1.636, 7.038, 14.571], [4.733, 4.962, 13.879], [1.05, 10.304, 14.193], [7.116, 3.048, 17.1], [8.213, 7.069, 16.587], [7.587, 9.307, 16.872], [4.158, 3.505, 15.342], [0.349, 3.418, 13.881], [8.321, 7.433, 14.392], [1.554, 9.314, 18.909], [3.687, 8.995, 11.837], [5.875, 7.412, 13.412], [4.618, 2.35, 20.186], [9.536, 6.938, 12.613], [10.336, 1.298, 13.083], [6.87, 3.672, 19.283], [0.189, 2.588, 20.375], [6.672, 9.707, 14.436], [2.51, 2.63, 14.056], [9.924, 2.741, 15.662]]}, "structure_after_r2SCAN": {"cell_angstrom": [10.5, 10.5, 29.0], "elements": "O O Si O O Si O O O O Si Si O Si O O Si Si Si O Si O O O Si Si O O O O Si Si O O O O Si O O O O O Si O Si Si O Si O O O O Si O O O O O O O O Si O Si Si Si O O Si O O O O O Hf O O O O O O Hf Hf Hf Hf O Hf Hf O O O O O O O Hf O Hf O O O O O O Hf O Hf Hf O O Hf O Hf O O O O O Hf Hf Hf O O Hf O O O Hf O O O Hf Hf O O Hf O O O O Hf Hf O O Y O Y Y Y O Y Lu O O Y O O Lu O O O O O O", "tags": "10011100110111100111001010010100011010000001010000110001011001111111010121122121211112211111222221211221122211222122111111112222111221221211222211111111111111111111", "positions_angstrom": [[8.583, 5.586, 11.387], [4.109, 6.675, 7.245], [1.584, 4.051, 7.769], [8.105, 8.687, 12.233], [5.329, 6.099, 11.348], [1.428, 2.431, 10.221], [2.352, 7.379, 5.492], [8.678, 5.124, 7.386], [2.429, 1.285, 9.675], [8.755, 3.626, 9.481], [1.629, 8.667, 6.213], [5.034, 6.279, 12.972], [3.677, 7.21, 13.083], [2.597, 8.183, 9.256], [5.774, 9.749, 11.58], [1.655, 8.47, 7.839], [7.398, 9.168, 8.302], [4.965, 7.519, 16.57], [7.344, 9.846, 11.315], [2.862, 0.398, 12.782], [3.836, 0.393, 6.07], [2.869, 3.189, 7.301], [6.42, 6.99, 16.208], [0.127, 3.354, 7.604], [3.052, 2.019, 12.678], [7.943, 5.652, 6.022], [7.91, 9.407, 5.202], [1.82, 8.286, 10.626], [6.96, 10.434, 7.382], [3.607, 6.794, 9.564], [5.672, 6.67, 7.665], [6.789, 10.482, 5.761], [5.194, 10.15, 5.52], [3.714, 9.495, 9.524], [4.689, 9.066, 15.985], [5.534, 3.272, 6.427], [9.54, 1.577, 11.765], [0.074, 8.82, 5.725], [6.182, 8.06, 8.361], [6.534, 6.389, 6.334], [7.602, 4.289, 5.149], [2.514, 9.981, 5.818], [3.943, 3.288, 6.071], [5.049, 1.505, 9.879], [9.007, 8.393, 5.928], [7.404, 8.295, 13.711], [3.984, 0.674, 7.676], [2.973, 6.073, 6.239], [8.116, 2.613, 7.052], [3.692, 1.853, 5.317], [10.488, 1.686, 10.41], [1.599, 3.847, 9.416], [9.042, 3.619, 7.9], [3.614, 4.779, 5.417], [7.008, 1.477, 5.116], [4.312, 4.055, 10.134], [8.846, 6.849, 5.375], [1.923, 2.777, 11.735], [9.144, 3.163, 12.057], [8.65, 8.45, 7.526], [5.913, 5.393, 8.633], [3.832, 0.632, 9.233], [8.18, 0.733, 11.611], [8.252, 4.092, 10.97], [5.23, 2.866, 10.8], [4.759, 5.611, 9.925], [2.578, 3.789, 16.385], [6.72, 3.445, 11.03], [7.038, 2.917, 5.886], [7.793, 9.566, 9.776], [1.665, 5.462, 6.991], [4.555, 2.413, 12.218], [0.846, 6.049, 23.871], [6.189, 1.85, 15.619], [1.484, 4.415, 20.058], [8.487, 7.79, 21.863], [5.766, 0.795, 22.058], [3.691, 6.511, 16.224], [8.531, 2.539, 23.817], [9.822, 8.128, 18.206], [0.841, 2.549, 23.876], [2.97, 10.038, 17.251], [0.671, 7.889, 19.595], [8.538, 5.184, 19.259], [2.223, 5.525, 17.368], [0.839, 9.552, 23.878], [7.239, 4.29, 23.444], [5.92, 7.817, 19.784], [8.645, 4.972, 17.332], [1.946, 6.406, 19.198], [7.233, 9.526, 19.67], [10.177, 9.671, 20.247], [8.487, 4.288, 21.859], [8.531, 9.535, 23.823], [5.766, 4.295, 22.054], [1.989, 7.8, 23.449], [0.516, 0.797, 22.06], [1.084, 0.736, 19.798], [3.237, 7.806, 21.862], [2.214, 0.949, 16.023], [0.733, 4.112, 18.245], [8.487, 0.787, 21.864], [5.766, 7.798, 22.056], [5.467, 3.953, 17.314], [1.201, 2.433, 17.043], [0.514, 7.8, 22.062], [4.651, 2.546, 22.344], [7.237, 7.79, 23.447], [1.981, 8.943, 15.864], [10.228, 5.909, 20.243], [1.987, 0.8, 23.452], [8.536, 6.034, 23.818], [9.902, 2.544, 22.346], [7.359, 1.058, 18.083], [6.09, 2.543, 23.871], [3.282, 9.551, 23.822], [10.289, 0.951, 18.231], [2.4, 1.342, 18.498], [5.167, 4.169, 19.285], [8.811, 9.997, 18.513], [6.336, 10.423, 16.185], [0.83, 8.469, 13.352], [4.819, 7.816, 18.17], [5.809, 0.601, 19.515], [3.238, 4.298, 21.858], [3.287, 6.05, 23.813], [3.284, 2.553, 23.82], [9.904, 6.044, 22.345], [7.506, 6.782, 19.051], [0.813, 6.296, 16.342], [3.194, 4.234, 19.046], [9.9, 9.547, 22.349], [7.236, 0.79, 23.449], [4.797, 9.542, 20.27], [6.094, 6.044, 23.868], [4.654, 6.047, 22.34], [4.89, 0.286, 17.781], [0.516, 4.295, 22.06], [5.11, 5.988, 20.246], [0.548, 5.557, 13.477], [1.992, 4.297, 23.447], [4.65, 9.547, 22.347], [6.089, 9.543, 23.875], [3.237, 0.804, 21.865], [1.926, 7.075, 14.604], [4.924, 4.935, 13.822], [1.18, 10.36, 14.318], [7.468, 3.055, 17.089], [8.57, 7.1, 16.562], [7.991, 9.369, 16.812], [4.486, 3.457, 15.32], [0.515, 3.456, 13.738], [8.673, 7.467, 14.342], [1.916, 9.327, 18.91], [3.685, 9.028, 11.856], [6.226, 7.26, 13.418], [5.008, 2.372, 20.172], [9.868, 7.01, 12.518], [10.432, 1.25, 13.062], [7.253, 3.711, 19.262], [0.53, 2.601, 20.365], [6.928, 9.648, 14.415], [2.661, 2.742, 14.049], [10.379, 2.701, 15.604]]}, "run_times": ["melt and quench of 2 cells with the learned potential PET-MAD, 64 runs (164 atoms): 2,551 to 5,134 s each on 4 vCPUs (AMD EPYC, Intel Xeon).", "r²SCAN relaxation, 128 runs (164 atoms): 140 to 786 s each on 16 vCPUs (AMD EPYC, Intel Xeon).", "HSE06 single point, 4 runs (164 atoms): 558 to 772 s each on 16 vCPUs (AMD EPYC)."]}